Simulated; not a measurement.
{"title": "The residual resistivity of NiAl (CsCl type) with H between the sites, 6.1 for each 100 of all its sites", "composition, at.%": {"Ni": 47.1, "Al": 47.1, "H": 5.8}, "the perfect crystal": "NiAl (CsCl type), Pm-3m (221)", "series": ["The residual resistivity of NiAl (CsCl type) with H between the sites", "The residual resistivity of NiAl (CsCl type) with defects, about 6 for each 100 of all the crystal's sites", "The residual resistivity of conductors with H between the sites, about 6 for each 100 of all the crystal's sites"], "method": "The Kubo–Greenwood formula, summed by our own script on the levels and velocities of plane-wave PAW DFT in VASP 6.6.1, in r²SCAN, PBEsol and LDA, all on structures that PBEsol relaxed at 400 eV on 2×2×2 k-points. Each method has one self-consistent run on each cell, on 8 other inequivalent k-points, at 400 eV, with a Gaussian smearing of 0.1 eV and the PBE PAW datasets H, Al and Ni. These cells have no spin, since PBEsol, begun with parallel moments, had kept none over 0.15 μB by the end of its relaxation, though its iterations can lose weak ones. A periodic cell conducts perfectly by itself, so each one's conductivity, as a mean over directions, was summed with an added scattering rate η of 0.1 to 0.5 eV (a Lorentzian's half width), and fitted to 1/(ρ + aη) + cη. The result is the cells' mean ρ, and the extrapolation is our own. The atoms are at rest, so it leaves out phonons, as well as grain boundaries, surfaces, spin–orbit coupling and localisation beyond the cell.", "structures found by": "Three supercells of different shapes each had 106 Ni and 106 Al sites. In each, 13 H atoms were put at random, but at least 2.1 Å apart, on images of one place. That place is the lowest that the learned potential PET-MAD found for a lone one, by relaxing it from 4 holes and points between neighbours. Each cell was shaken and relaxed on PET-MAD, and PBEsol then relaxed its atoms and its cell. The disorder is frozen in, and wasn't annealed. We didn't calculate whether the crystal would hold so much, or would hold it in this form, so a real film may instead have other defects, clusters or a second phase.", "our tests": "We compared about 680 of our results with about 3 defects for each 100 sites, in PBEsol, with the dilute limit by another method and program, which they needn't match exactly. In hosts with ample carriers, about 530 defects with no spin gave a median of 0.99 times that limit, with four fifths between 0.78 and 1.22 times, and all between 0.3 and 2.5. Another 70 weak scatterers, whose limit is under 5 µΩ·cm, gave 0.8 to 2.3 times, and 34 that were run with spin 0.2 to 1.9. In semimetals and other hosts with few carriers, 46 gave 0.1 to 3.3 times. That leaves out the cases that we call unresolved and ten whose guests lay in another place, and no larger amount was compared. The functionals share these errors, so their spread is no bound on them.", "lab check": "This method narrowly passed its lab check on crystals. r²SCAN (or PBEsol, for three with moments) was off by a factor of 1.32 on average, where our limit for passing is 1.35, against the measured residual resistivities of 21 crystals with 2 to 26% of vacancies or solutes. It gave 0.6 to 1.3 times the measured value, but 3.5 times for one nitride whose perfect crystal is unstable. It put in the right order all ten pairs that differ only in amount, and whose measured values differ by over 20%. None had interstitials or exchanged atoms, and none was of NiAl, TiN, Ru, Mo, Rh or Ir.", "results": {"r²SCAN": {"the residual resistivity, in µΩ·cm": 8.2, "the same from each cell alone, µΩ·cm": [8.9, 7.5, 8.2], "the same from η of 0.2 to 0.6 eV, µΩ·cm": 9.3, "the same for the perfect crystal, which should give zero, µΩ·cm": 0.3, "states at the Fermi level, per eV and atom": 0.33, "the perfect crystal's states there": 0.38}, "PBEsol": {"the residual resistivity, in µΩ·cm": 8.0, "the same from each cell alone, µΩ·cm": [8.7, 7.4, 8.0], "the same from η of 0.2 to 0.6 eV, µΩ·cm": 9.0, "the same for the perfect crystal, which should give zero, µΩ·cm": 0.3, "states at the Fermi level, per eV and atom": 0.35, "the perfect crystal's states there": 0.39}, "LDA": {"the residual resistivity, in µΩ·cm": 7.9, "the same from each cell alone, µΩ·cm": [8.5, 7.4, 7.7], "the same from η of 0.2 to 0.6 eV, µΩ·cm": 8.8, "the same for the perfect crystal, which should give zero, µΩ·cm": 0.3, "states at the Fermi level, per eV and atom": 0.34, "the perfect crystal's states there": 0.39}}, "the methods' range, as % of their mean": 4, "the resistivity over the number of defects for each 100 of all the sites, µΩ·cm": {"r²SCAN": 1.3, "PBEsol": 1.3, "LDA": 1.3}, "each element's rough share of the states at the Fermi level within the atoms' spheres, in r²SCAN, %": {"Ni": 91, "Al": 9, "H": 0}, "the relaxed cells, in PBEsol": {"density, g/cm³": 5.98, "the perfect crystal's density, g/cm³": 6.1, "swelling over the perfect crystal with as many sites, % by volume (unsure by 0.5 points or more)": 2.1, "a guest's mean number of host atoms within 1.25 times its distance from the second nearest": {"Ni": 2.0, "Al": 0.1}, "the largest principal strain of any cell against the perfect crystal, at equal volumes, % (unsure by up to 2 points)": 0.3, "rms move of the atoms from their sites, Å": 0.06, "shortest and typical distance from an atom of the first element to the nearest of the second, Å": {"H–H": [2.34, 3.72], "H–Al": [1.9, 2.05], "H–Ni": [1.52, 1.58], "Al–Al": [2.77, 2.83], "Al–Ni": [2.39, 2.44], "Ni–Ni": [2.56, 2.84]}}, "the first cell": {"vectors, Å": [[-0.003, -11.528, 5.746], [2.872, -5.753, -11.472], [14.399, 2.886, 2.873]], "atoms, Å": [["H", 7.22, -8.62, -2.9], ["H", 4.3, -14.44, -5.7], ["H", 1.44, -5.75, -2.82], ["H", 4.32, -5.74, 0.01], ["H", 15.83, -8.67, -2.84], ["H", 10.06, -11.54, 0.01], ["H", 14.37, 0.04, -1.43], ["H", 7.21, -11.56, 2.91], ["H", 5.71, -10.08, 0.0], ["H", 14.33, -4.31, -2.86], ["H", 2.89, -8.62, -7.06], ["H", 14.34, 0.03, 4.21], ["H", 1.45, -5.78, 2.85], ["Al", 4.38, -10.07, -7.13], ["Al", 4.31, -15.87, -4.26], ["Al", 4.33, -12.95, -4.25], ["Al", 4.31, -12.98, -1.44], ["Al", 4.33, -10.1, -4.28], ["Al", 4.28, -10.11, -1.45], ["Al", 4.28, -10.07, 1.46], ["Al", 4.33, -10.09, 4.31], ["Al", 4.36, -7.15, -7.15], ["Al", 4.34, -7.17, -4.31], ["Al", 4.31, -7.21, -1.44], ["Al", 4.33, -7.25, 1.47], ["Al", 4.36, -7.22, 4.31], ["Al", 4.3, -4.32, -7.17], ["Al", 4.34, -4.3, -4.32], ["Al", 4.35, -4.26, -1.44], ["Al", 4.34, -4.27, 1.47], ["Al", 7.22, -10.06, -7.15], ["Al", 4.29, -13.0, 1.44], ["Al", 4.32, -1.45, -1.42], ["Al", 4.33, -1.43, 1.44], ["Al", 7.22, -15.86, -4.28], ["Al", 7.21, -12.95, -4.27], ["Al", 7.2, -13.0, -1.46], ["Al", 7.2, -10.11, -4.33], ["Al", 7.22, -10.09, -1.45], ["Al", 7.22, -10.05, 1.46], ["Al", 7.2, -10.07, 4.35], ["Al", 7.2, -7.19, -7.17], ["Al", 7.21, -7.16, -4.33], ["Al", 7.25, -7.16, -1.43], ["Al", 7.23, -7.2, 1.47], ["Al", 7.2, -7.2, 4.31], ["Al", 10.08, -12.95, -4.29], ["Al", 7.21, -4.31, -7.18], ["Al", 7.21, -4.31, -4.3], ["Al", 7.22, -4.3, -1.44], ["Al", 7.22, -4.3, 1.47], ["Al", 10.07, -10.07, -7.16], ["Al", 7.21, -13.03, 1.44], ["Al", 7.21, -1.47, -1.39], ["Al", 7.21, -1.44, 1.44], ["Al", 10.08, -7.19, -7.17], ["Al", 7.21, 1.43, 1.44], ["Al", 10.07, -12.98, -1.46], ["Al", 10.09, -10.09, -4.32], ["Al", 10.09, -10.07, -1.44], ["Al", 10.09, -10.04, 1.46], ["Al", 10.08, -10.07, 4.34], ["Al", 10.09, -7.17, -4.33], ["Al", 10.09, -7.17, -1.41], ["Al", 10.06, -7.2, 1.45], ["Al", 10.06, -7.2, 4.31], ["Al", 12.94, -12.95, -4.29], ["Al", 10.08, -4.31, -7.18], ["Al", 10.07, -4.32, -4.3], ["Al", 10.07, -4.33, -1.43], ["Al", 10.07, -4.32, 1.46], ["Al", 10.07, -4.33, 4.31], ["Al", 10.1, -1.48, -4.29], ["Al", 10.09, -1.45, -1.41], ["Al", 10.07, -1.43, 1.45], ["Al", 12.95, -7.18, -7.17], ["Al", 10.07, 1.44, 1.43], ["Al", 12.96, -12.97, -1.44], ["Al", 12.92, -10.1, -4.31], ["Al", 12.94, -10.07, -1.42], ["Al", 12.94, -10.04, 1.45], ["Al", 12.91, -10.05, 4.31], ["Al", 12.92, -7.18, -4.34], ["Al", 12.91, -7.19, -1.39], ["Al", 12.94, -7.2, 1.45], ["Al", 12.95, -7.2, 4.32], ["Al", 12.94, -7.21, 7.16], ["Al", 12.95, -4.31, -7.18], ["Al", 12.91, -4.31, -4.33], ["Al", 12.89, -4.35, -1.4], ["Al", 12.93, -4.33, 1.47], ["Al", 12.94, -4.34, 4.3], ["Al", 15.79, -10.11, -4.33], ["Al", 12.93, -1.46, -4.3], ["Al", 12.88, -1.43, -1.43], ["Al", 12.9, -1.45, 1.45], ["Al", 12.89, -1.45, 4.28], ["Al", 12.92, 1.49, 1.42], ["Al", 15.79, -4.26, -7.19], ["Al", 15.81, -12.98, -1.41], ["Al", 15.8, -10.1, -1.38], ["Al", 15.84, -10.07, 1.44], ["Al", 1.46, -12.93, 1.43], ["Al", 15.78, -7.2, -4.31], ["Al", 15.8, -7.2, -1.36], ["Al", 1.42, -10.09, -1.42], ["Al", 1.44, -10.09, 1.43], ["Al", 1.43, -10.12, 4.29], ["Al", 15.81, -4.27, -4.31], ["Al", 15.82, -4.31, -1.39], ["Al", 1.4, -7.25, -1.4], ["Al", 1.42, -7.26, 1.42], ["Al", 4.32, -12.99, -7.17], ["Al", 15.85, -1.43, -4.33], ["Al", 1.48, -4.29, -4.31], ["Al", 1.46, -4.3, -1.42], ["Al", 1.46, -4.31, 1.41], ["Al", 1.47, -1.4, -1.44], ["Al", 4.36, -7.15, -10.05], ["Ni", 17.13, -8.6, -5.73], ["Ni", 2.87, -17.27, -5.72], ["Ni", 2.72, -14.41, -5.72], ["Ni", 2.87, -14.41, -2.87], ["Ni", 3.01, -11.53, -5.75], ["Ni", 2.85, -11.54, -2.87], ["Ni", 2.9, -11.52, 0.0], ["Ni", 2.88, -11.53, 2.88], ["Ni", 2.91, -8.64, -8.6], ["Ni", 2.84, -8.64, -5.53], ["Ni", 2.86, -8.63, -2.86], ["Ni", 2.9, -8.65, -0.01], ["Ni", 2.86, -8.65, 2.9], ["Ni", 2.88, -5.79, -8.6], ["Ni", 2.85, -5.77, -5.73], ["Ni", 3.03, -5.73, -2.84], ["Ni", 2.74, -5.78, 0.0], ["Ni", 3.04, -5.77, 2.87], ["Ni", 2.87, -2.87, -5.75], ["Ni", 2.87, -2.88, -2.88], ["Ni", 2.9, -2.87, 0.02], ["Ni", 2.9, 0.03, 0.0], ["Ni", 5.9, -14.41, -5.71], ["Ni", 5.75, -14.42, -2.88], ["Ni", 5.76, -11.56, -5.75], ["Ni", 5.78, -11.5, -2.85], ["Ni", 5.76, -11.67, 0.02], ["Ni", 5.63, -11.53, 2.86], ["Ni", 5.72, -8.63, -8.6], ["Ni", 5.78, -8.62, -5.72], ["Ni", 5.63, -8.66, -2.86], ["Ni", 5.79, -8.49, -0.02], ["Ni", 5.78, -8.68, 2.88], ["Ni", 5.77, -8.64, 5.76], ["Ni", 5.78, -5.74, -8.59], ["Ni", 5.77, -5.72, -5.75], ["Ni", 5.78, -5.75, -2.86], ["Ni", 5.91, -5.74, 0.02], ["Ni", 5.77, -5.76, 2.87], ["Ni", 5.76, -2.9, -5.75], ["Ni", 5.78, -2.86, -2.87], ["Ni", 5.77, -2.9, 0.02], ["Ni", 5.77, -2.86, 2.88], ["Ni", 5.78, -0.01, 0.0], ["Ni", 8.64, -14.42, -2.87], ["Ni", 8.63, -11.52, -5.73], ["Ni", 8.65, -11.51, -2.86], ["Ni", 8.48, -11.54, 0.02], ["Ni", 8.79, -11.53, 2.88], ["Ni", 8.64, -8.63, -5.72], ["Ni", 8.8, -8.61, -2.89], ["Ni", 8.64, -8.66, -0.01], ["Ni", 8.63, -8.65, 2.9], ["Ni", 8.63, -8.63, 5.76], ["Ni", 8.65, -5.76, -8.59], ["Ni", 8.65, -5.74, -5.76], ["Ni", 8.63, -5.75, -2.88], ["Ni", 8.66, -5.74, 0.03], ["Ni", 8.63, -5.76, 2.89], ["Ni", 8.66, -2.87, -5.75], ["Ni", 8.64, -2.88, -2.86], ["Ni", 8.66, -2.88, 0.02], ["Ni", 8.65, -2.87, 2.88], ["Ni", 8.63, 0.0, 0.0], ["Ni", 11.52, -14.41, -2.87], ["Ni", 11.51, -11.52, -5.74], ["Ni", 11.51, -11.53, -2.85], ["Ni", 11.64, -11.52, 0.01], ["Ni", 11.51, -11.51, 2.88], ["Ni", 11.52, -8.64, -5.75], ["Ni", 11.51, -8.62, -2.88], ["Ni", 11.49, -8.64, 0.02], ["Ni", 11.5, -8.61, 2.89], ["Ni", 11.49, -8.62, 5.75], ["Ni", 11.51, -5.75, -8.6], ["Ni", 11.5, -5.74, -5.76], ["Ni", 11.51, -5.74, -2.87], ["Ni", 11.48, -5.76, 0.05], ["Ni", 11.5, -5.77, 2.88], ["Ni", 11.5, -5.78, 5.73], ["Ni", 11.5, -2.87, -5.76], ["Ni", 11.51, -2.91, -2.86], ["Ni", 11.48, -2.89, 0.03], ["Ni", 11.5, -2.89, 2.88], ["Ni", 11.51, 0.02, 0.0], ["Ni", 11.51, 0.02, 2.87], ["Ni", 14.37, -14.39, -2.87], ["Ni", 14.38, -11.51, -2.85], ["Ni", 14.38, -11.53, 0.02], ["Ni", 14.37, -11.51, 2.73], ["Ni", 14.36, -8.65, -5.73], ["Ni", 14.23, -8.63, -2.86], ["Ni", 14.38, -8.63, 0.02], ["Ni", 14.38, -8.65, 2.89], ["Ni", 14.4, -8.65, 5.72], ["Ni", 14.4, -5.72, -5.74], ["Ni", 14.37, -5.9, -2.86], ["Ni", 14.38, -5.73, 0.02], ["Ni", 14.37, -5.79, 2.89], ["Ni", 14.41, -5.76, 5.75], ["Ni", 14.36, -2.87, -5.72], ["Ni", 14.4, -2.73, -2.83], ["Ni", 14.24, -2.88, -0.01], ["Ni", 14.4, -2.87, 2.89], ["Ni", 14.39, 0.01, 0.13], ["Ni", 14.37, 0.05, 2.69]]}, "run_times": ["relaxations with the learned potential PET-MAD, and not DFT, 5 runs (55 to 225 atoms): 25 to 4,421 s each on 4 vCPUs (AMD EPYC, Intel Xeon).", "PBEsol test for moments, in VASP, 4 runs (212 to 225 atoms): 1,815 to 2,315 s each on 32 vCPUs (AMD EPYC, Intel Xeon).", "PBEsol relaxation, in VASP, 5 runs (212 to 225 atoms): 535 to 3,607 s each on 32 vCPUs (AMD EPYC, Intel Xeon).", "r²SCAN single point with optical matrix elements, in VASP, 6 runs (212 to 225 atoms): 2,187 to 4,125 s each on 32 vCPUs (AMD EPYC, Intel Xeon).", "PBEsol single point with optical matrix elements, in VASP, 6 runs (212 to 225 atoms): 1,692 to 2,332 s each on 32 vCPUs (AMD EPYC).", "LDA single point with optical matrix elements, in VASP, 6 runs (212 to 225 atoms): 1,559 to 3,003 s each on 32 vCPUs (AMD EPYC, Intel Xeon)."]}